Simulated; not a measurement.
{"formula": "Y4NiSe3", "space_group": "Cmmm", "property": "orbital make-up of the electronic states", "method": {"name": "r²SCAN, with Löwdin's projections of the states", "program": "our DFT code", "known_error": "In our tests on 61 crystals, our DFT code and VASP agreed within 0.05 eV on a centre and 1 point on a share nine times in ten, but another choice of orbitals often changes a share by 10 to 60% of itself, and typically moves a centre by 0.1 eV, or by 0.3 for an early metal's d and 0.7 for a metal's p."}, "notes": ["Our DFT code projects the states on free atoms' orbitals, made orthogonal by Löwdin's method, and our own script averages over energy, so counts and shares are approximate.", "A shell's centre is the mean energy of the middle 80% of its filled states, over all its element's atoms, and its marks are the means around their 10% and 90% points. Its count includes its share of the bonds, so a formally empty shell has one too.", "Energies are from the Fermi level, and states are counted down to −12 eV, or −17 for Y 4d and Se 4p. A shell may have gaps between its marks, so its centre is a mean and needn't be a level. Weight in a distant band can pull a mark far out, and the centre too.", "Densities of states are of both spins, and are converged to about 5%, except beside narrow peaks and in dips. Those at the Fermi level are averaged over about 0.1 eV, so beside a steep edge they take in its tail.", "The rest of the states lies in shells that aren't named, such as most elements' outer s, or in no orbital, as between the atoms. Most metals' empty p shells aren't projected on, so their neighbours' counts and shares take in part of that weight.", "The d shell of Y is wide enough to take in part of the neighbours' states, so its weight in the filled states and at the Fermi level can be too high.", "These states are calculated without spin–orbit coupling, which would split Se 4p."], "caution": "The crystal's structure or ground state is in some doubt; see the notes after the results.", "values": {"filled_shells": {"Y 4d": {"electrons_per_atom": 2.1, "centre_eV": -2.88, "lower_mark_eV": null, "upper_mark_eV": -0.3}, "Ni 3d": {"electrons_per_atom": 8.9, "centre_eV": -2.0, "lower_mark_eV": -2.3, "upper_mark_eV": -1.7}, "Se 4p": {"electrons_per_atom": 4.7, "centre_eV": -4.63, "lower_mark_eV": -5.8, "upper_mark_eV": -3.4}}, "states_at_the_fermi_level_per_eV_per_atom": 0.5, "mean_states_per_eV_per_atom_in_ranges_from_the_fermi_level": {"−1.5 to 0 eV": 0.34, "−0.3 to 0 eV": 0.42, "0 to 0.3 eV": 0.6, "0 to 1.5 eV": 0.49}, "shares_at_the_fermi_level_percent": {"Y 4d": 72, "Ni 3d": 9, "Se 4p": 5, "the rest": 14}, "states_at_the_fermi_level_per_eV_per_atom_of_its_element": {"Y 4d": 0.73, "Ni 3d": 0.37, "Se 4p": 0.061}}, "structure": {"cell": {"a": 8.337, "b": 11.545, "c": 3.959}, "sites": [["Y", "4g", 0.2724, 0, 0], ["Y", "4j", 0, 0.2635, 0.5], ["Ni", "2c", 0.5, 0, 0.5], ["Se", "2d", 0, 0, 0.5], ["Se", "4e", 0.25, 0.25, 0]], "relaxed_in": "r²SCAN", "starting_structure": "a calculated one from the Alexandria database"}, "ground_state": {"method": "r²SCAN", "program": "our DFT code", "energy_above_hull_meV_per_atom": 45, "magnetic_order": "antiferromagnetic", "kind_of_order_is_decided_in_this_method": false}, "notes_on_the_results": {"notes": ["Part of Y 4d lies far down, among the s bands, which pull its lower mark down to −8.5 eV, so that isn't given as a value.", "Within 1.5 eV of the Fermi level the density of states, per eV and atom and averaged over about 0.1 eV, is highest (0.74) at −0.60 eV. It stays above half of that from −0.78 to +0.42 eV. Within 1.5 eV of the Fermi level it is lowest (0.020) at −1.35 eV.", "The remaining notes are on the crystal's structure and ground state.", "The magnetic order is undecided, since the lowest states are too close to rank with confidence. Only some starts reach its moments, and DFT often gives such a metal moments that the real one lacks, so this one's may not be real."]}, "run_times": {"this_property": ["Our DFT code, r²SCAN single point with density of states (16 atoms, 135 k-points, 816-point k-mesh for the density of states, spin-polarised): 75 s on 16 vCPUs (AMD EPYC)."]}}